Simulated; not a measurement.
{"formula": "CaMnO2", "space_group": "Fd-3m", "property": "electric field gradients and quadrupole couplings", "method": {"name": "r²SCAN+U (U = 1.7 eV on Mn)", "program": "dft", "known_error": "In our tests on 74 crystals, none a known magnet or with a U, 83 quadrupole couplings lay typically 10% from the measured ones, but small ones can be far off, and in four salts with nearly degenerate d orbitals Fe's Mössbauer splittings were mostly 1.6 to 3 times too large."}, "notes": ["The gradients are for atoms at rest. Vzz is the tensor's principal value of largest size. A coupling is the size of eQVzz/h, for the isotope's tabulated quadrupole moment Q (Stone, IAEA, INDC(NDS)-0833, 2021).", "The gradients are those of the magnetic state, whose order, uneven filling of the orbitals or slight distortion can give a site a gradient or an asymmetry that the structure's symmetry forbids. Where it makes a site's atoms differ, the largest is given. An NQR line leaves out the hyperfine field of that order, which would split it.", "The remaining notes are on the crystal's structure and ground state.", "In our tests on oxides of divalent Mn or Ni, the gap in r²SCAN with a U was mostly too narrow, by up to 1.8 eV.", "r²SCAN+U can choose the wrong magnetic order, or give one to a crystal that really has none."], "values": {"sites": {"Ca": {"Vzz_1e21_V_per_m2": 1.28, "asymmetry": 0.0, "isotope": "43Ca", "quadrupole_coupling_size_MHz": 1.26, "highest_NQR_line_MHz": 0.27}, "Mn": {"Vzz_1e21_V_per_m2": -0.85, "asymmetry": 0.06, "Vzz_axis": "along ⟨111⟩", "isotope": "55Mn", "quadrupole_coupling_size_MHz": 6.82, "highest_NQR_line_MHz": 2.04}, "O": {"Vzz_1e21_V_per_m2": -0.29, "asymmetry": 0.22, "isotope": "17O", "quadrupole_coupling_size_MHz": 0.178, "highest_NQR_line_MHz": 0.053}}}, "structure": {"origin_choice": 2, "cell": {"a": 9.235}, "sites": [["Ca", "16c", 0, 0, 0], ["Mn", "16d", 0.5, 0.5, 0.5], ["O", "32e", 0.2543, 0.2543, 0.2543]], "relaxed_in": "r²SCAN+U (U = 1.7 eV on Mn)", "starting_structure": "a calculated one from the Materials Project"}, "ground_state": {"method": "r²SCAN+U", "program": "dft", "energy_above_hull_meV_per_atom": 24, "magnetic_order": "antiferromagnetic"}, "notes_on_the_results": {"notes": ["Among the atoms of Mn, Vzz lies along 4 different directions.", "By Löwdin's projections, Mn's d orbitals hold 5.24 electrons, and dxy + dx²−y² − (dxz + dyz)/2 − dz² is 0.00, with z along the axis of Vzz. These counts move charge from anions to cations, so they compare only between sites with like neighbours, and to about 0.03 electron. A positive imbalance makes Vzz more positive, but uneven p orbitals, which aren't counted, often outweigh it."]}, "run_times": {"this_property": ["r²SCAN+U single point with electric field gradients (32 atoms, 108 k-points, spin-polarised): 27 s on 16 vCPUs (AMD EPYC).", "r²SCAN+U single point (32 atoms, 108 k-points, spin-polarised): 32 s on 16 vCPUs (AMD EPYC).", "Together these used 16 vCPU-minutes."]}}